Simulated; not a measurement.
{"formula": "LiAgUCl6", "space_group": "P-31c", "property": "magnetic ground state among collinear orders", "method": {"name": "r²SCAN+U (U = 1 eV on uranium)", "program": "dft", "known_error": "On oxides and halides of Ce and uranium we have tested it on only two measured magnets, which are too few to give its error."}, "notes": ["The moments are spins alone, and a site's is that within a sphere whose radius is about 0.4 of its atom's shortest bond.", "The values with spin–orbit coupling rest on a further run, with no atom moved and the spins started along c. All the others leave it out. A small change in an actinide's spin doesn't show that the coupling matters little.", "The moments on uranium are the spins alone, without the orbital moment, which opposes the spin and is usually as large or larger. The real moments on uranium, and their order, may be quite different, or they may vanish.", "In our tests on UO₂, CeO₂ and CeF₃, the gap in r²SCAN+U was about 1 to 3 eV too narrow (against the measured gaps in Chen and Kaltsoyannis, J. Phys. Chem. C 126, 11426, 2022; Lukens et al., Chemical Science, 2023; and Itoh et al., Journal of Luminescence, 2009).", "With spin–orbit coupling a gap in r²SCAN+U is usually too narrow, so it needn't be nearer the real one than the gap without."], "caution": "Some of these results are doubtful; see the notes after them.", "structure": {"cell": {"a": 6.586, "c": 12.172}, "sites": [["Li", "2c", "1/3", "2/3", 0.25], ["Ag", "2b", 0, 0, 0], ["U", "2d", "2/3", "1/3", 0.25], ["Cl", "12i", 0.0059, 0.35, 0.1279]], "relaxed_in": "r²SCAN+U (U = 1 eV on uranium)", "starting_structure": "a calculated one from the Alexandria database"}, "values": {"magnetic_order": "ferromagnetic", "kind_of_order_is_decided_in_this_method": false, "net_moment_μB_per_formula_unit": 2.0, "magnetisation_T": 0.1, "site_moments_μB": {"U": 1.89}, "with_spin_orbit": {"sizes_of_spin_moments_μB": {"U": 1.78}, "net_spin_moment_μB_per_formula_unit": 1.9}, "without_it_on_the_same_k_points": {"sizes_of_spin_moments_μB": {"U": 1.89}, "net_spin_moment_μB_per_formula_unit": 2.0}, "list_of_orders": [{"order": "spins opposed in 2/3 of the U–U pairs at 6.59 Å and 2/3 at 7.18 Å", "energy_meV_per_magnetic_atom": -0.1}, {"order": "spins opposed in 2/3 of the U–U pairs at 6.59 Å and 1/3 at 7.18 Å", "energy_meV_per_magnetic_atom": -0.1}, {"order": "spins opposed in 2/3 of the U–U pairs at 6.59 Å and half at 7.18 Å", "energy_meV_per_magnetic_atom": -0.1}, {"order": "spins opposed in none of the U–U pairs at 6.59 Å and all at 7.18 Å", "energy_meV_per_magnetic_atom": 0.0}, {"order": "parallel spins", "energy_meV_per_magnetic_atom": 0}]}, "ground_state": {"method": "r²SCAN+U", "program": "dft", "energy_above_hull_meV_per_atom": 4}, "notes_on_the_results": {"notes": ["By their coarse meshes of k-points, the list's energies can be several meV off.", "The lowest orders that were compared lie within 1 meV per magnetic atom of each other, so in this method the crystal would order only below about 10 K, if at all, unless other pairs of spins couple more strongly.", "The magnetic order is undecided, since the lowest states are too close to rank with confidence. One of them has opposed spins and no net moment, and the values are for another.", "This is the lowest state found from seven collinear starts. The list's distances and energies, per U, are from rougher runs with fewer k-points, on the structure relaxed from parallel spins. The differences below zero are too small for those runs to tell, and the lowest had no final run. The gap depends on the order: in r²SCAN+U and on the same k-points, another state, with opposed spins and no net moment, has a gap that is 0.08 eV wider. The list leaves out further states, from 0.0 up.", "The electrons with a U may settle in several states, and this is the lowest that a search found in this cell."]}}